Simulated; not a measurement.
{"formula": "BaY4Si5O17", "space_group": "P2_1/m", "property": "electronic permittivity and Born charges", "method": {"name": "HSE06 perturbation theory, with the ions held, on the structure from r²SCAN", "program": "dft", "known_error": "In our tests of HSE06 on 19 crystals without moments, the electronic permittivity was typically 2% from the measured one, and at worst 35% too low."}, "notes": ["The indices and the reflectance, at normal incidence, hold well below the gap and above the vibrations, and the polarisability is by Clausius and Mossotti's relation. A single permittivity is a mean over directions, and the single index and the reflectance follow from the mean electronic permittivity. The principal indices are listed lowest first, and the birefringence is their spread.", "Tensors have x along a and y in the plane of a and b, and a Born tensor is that of the atom at its site's listed position, with a row for each direction of the field. An element's sites are numbered in the structure's order.", "The structure's stability wasn't tested in HSE06.", "The remaining notes are on the crystal's structure and ground state.", "The gap in r²SCAN is typically 20 to 30% too narrow, by our tests."], "structure": {"cell": {"a": 5.542, "b": 19.794, "c": 6.881, "beta": 106.65}, "sites": [["Ba", "2e", 0.2433, 0.25, 0.3107], ["Y", "4f", 0.3011, 0.0389, 0.6182], ["Y", "4f", 0.3523, 0.6584, 0.0185], ["Si", "2e", 0.0644, 0.25, 0.7807], ["Si", "4f", 0.1968, 0.0608, 0.0956], ["Si", "4f", 0.2284, 0.6358, 0.4927], ["O", "2a", 0, 0, 0], ["O", "2e", 0.3559, 0.25, 0.9186], ["O", "2e", 0.8665, 0.25, 0.9142], ["O", "4f", 0.0184, 0.1837, 0.6304], ["O", "4f", 0.0437, 0.1284, 0.1151], ["O", "4f", 0.1031, 0.5635, 0.5188], ["O", "4f", 0.3624, 0.6735, 0.703], ["O", "4f", 0.3696, 0.0732, 0.9412], ["O", "4f", 0.3741, 0.0342, 0.3131], ["O", "4f", 0.4194, 0.6295, 0.3516]], "relaxed_in": "r²SCAN", "starting_structure": "a calculated one from the Materials Project"}, "values": {"electronic_permittivity": 2.94, "refractive_index": 1.72, "principal_refractive_indices": [1.701, 1.718, 1.728], "birefringence": 0.027, "reflectance_below_the_gap": 0.069, "electronic_polarisability_Å3_per_formula_unit": 33.9, "electronic_permittivity_tensor": [[2.98, 0, 0.01], [0, 2.89, 0], [0.01, 0, 2.95]], "born_charges_e": [{"site": "Ba", "mean": 2.69, "tensor": [[2.78, 0, -0.05], [0, 2.83, 0], [-0.03, 0, 2.45]]}, {"site": "Y1", "mean": 3.7, "tensor": [[3.87, -0.05, 0.11], [-0.1, 3.52, 0.32], [0.09, 0.24, 3.7]]}, {"site": "Y2", "mean": 3.71, "tensor": [[3.91, -0.12, -0.03], [-0.09, 3.39, 0.01], [-0.08, -0.02, 3.82]]}, {"site": "Si1", "mean": 3.31, "tensor": [[3.26, 0, 0.22], [0, 3.26, 0], [-0.03, 0, 3.4]]}, {"site": "Si2", "mean": 3.42, "tensor": [[3.4, -0.02, 0.04], [0.07, 3.43, -0.1], [0.07, -0.23, 3.43]]}, {"site": "Si3", "mean": 3.3, "tensor": [[3.13, 0.04, -0.09], [-0.19, 3.35, -0.05], [0.06, 0.18, 3.42]]}, {"site": "O1", "mean": -1.97, "tensor": [[-1.9, -0.89, -0.44], [-0.87, -2.44, -0.57], [-0.43, -0.53, -1.56]]}, {"site": "O2", "mean": -1.99, "tensor": [[-2.46, 0, -0.47], [0, -1.81, 0], [-0.47, 0, -1.71]]}, {"site": "O3", "mean": -2.04, "tensor": [[-2.34, 0, 0.39], [0, -2.07, 0], [0.5, 0, -1.7]]}, {"site": "O4", "mean": -1.91, "tensor": [[-1.62, -0.36, -0.23], [-0.44, -2.22, -0.73], [-0.25, -0.65, -1.88]]}, {"site": "O5", "mean": -1.98, "tensor": [[-2.29, 0.56, -0.31], [0.59, -2.19, 0.01], [-0.25, 0.03, -1.47]]}, {"site": "O6", "mean": -2.02, "tensor": [[-2.22, -0.32, -0.34], [-0.35, -2.46, 0.14], [-0.28, 0.08, -1.38]]}, {"site": "O7", "mean": -2.03, "tensor": [[-1.71, -0.27, 0.13], [-0.26, -1.62, -0.25], [0.1, -0.32, -2.77]]}, {"site": "O8", "mean": -2.07, "tensor": [[-2.15, -0.44, 0.53], [-0.45, -1.73, -0.19], [0.5, -0.15, -2.34]]}, {"site": "O9", "mean": -2.08, "tensor": [[-1.93, 0.44, -0.16], [0.41, -1.67, 0.31], [-0.17, 0.44, -2.66]]}, {"site": "O10", "mean": -2.03, "tensor": [[-2.07, 0.35, 0.52], [0.39, -1.7, 0.16], [0.44, 0.14, -2.31]]}]}, "ground_state": {"method": "r²SCAN", "program": "dft", "energy_above_hull_meV_per_atom": 0, "magnetic_order": "none"}, "run_times": {"this_property": ["HSE06 single point (54 atoms, 6 k-points): 28 s on 16 vCPUs (AMD EPYC).", "HSE06 DFPT permittivity and Born charges with their ground state (54 atoms, 6 k-points, further k-points of its own for the field's response): 2.6 min on 32 vCPUs (AMD EPYC).", "Together these used 92 vCPU-minutes."]}}